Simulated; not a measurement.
{"what": "The passage of one Cr atom through monolayer h-BN with a single B vacancy, at 2% biaxial tension.", "series": ["Metals through monolayer h-BN with a single B vacancy, at 2% biaxial tension (the metal changes)", "Cr through monolayer h-BN with a single B vacancy, under biaxial tension (the strain changes)"], "method": "Plane-wave PAW DFT in our DFT code, with a smooth cutoff about 510 eV, Gaussian smearing of 0.01 eV, a dipole correction and a search for lower electronic states at each minimum and top. Structures, and every value that names no other method, are from r²SCAN+rVV10 on Γ alone, at its own lattice constant. The values of HSE06+rVV10, rev-vdW-DF2, RPBE are single points at those structures, and not their own minima or saddles. HSE06's rVV10 has our DFT code's own fitted damping. RPBE has no dispersion. The periodic cell is neutral, with one guest, and the sheet free-standing, with no substrate, metal film or field. Energies are static, with no zero-point or thermal terms, and with collinear spin and no spin–orbit coupling.", "search": "The learned potential PET-MAD-S 1.6 proposed the structures: it dropped the atom on up to ten spots of each face (or of one, where they're alike) and put it at 16 random places in the sheet, all within 2.3 Å of the defect's middle, and relaxed 1 way through, of which 1 had its minima relaxed in DFT. The minima and tops given here were then relaxed in r²SCAN+rVV10, with every atom free and the cell fixed, the tops by a climbing elastic band. The atom was also dropped into the widest channel in r²SCAN+rVV10 itself. The path is the lowest over all those hops, which may be joined through copies by symmetry. Hops that looked far lower than the highest weren't climbed. No path was tried on which the atom stays behind in place of one of the sheet's, so a lower route may exist.", "lab_check": "The barriers are unchecked, as we found no measured one for a metal's passage through a known opening. Against related measurements, mostly on supported sheets or bulk crystals, r²SCAN+rVV10 missed two of our marks. Taking a top under the free atom's energy plus 0.3 eV as passable, it gave 4 of 5 reported outcomes (3 of them inferred with DFT's help), but not the only one that was blocked, Au at bilayer silica. For K on graphene it gave a binding 46% (0.46 eV) stronger, and a height just over 7% lower, than those on graphite, against marks of 25% and 7%. It met our marks on 6 bond lengths in graphene's holes (1.2% off on average; 4 are EXAFS fits of N-doped carbon powders) and on adatoms' sites and magnetism (5 of 6 right, but not Co's site).", "known_errors": "The search can miss a lower path or minimum. A second one, with other random starts and twice the effort, moved 5 of 58 random cases' barriers by over 0.1 eV: one down by 0.4 eV (53%), and four up by 8 to 14%. Another learned potential led DFT to a barrier over 0.1 eV lower in 2 of 27 (by 4 to 5%), and to such a deeper minimum in 1 of 28 (by 7% of its binding). Cells about twice as large moved 10 barriers by 0.05 eV on average (1.5% of their mean, but 45% of the smallest), and their binding energies by up to 7%, though the cases that depend most on the k-mesh weren't among them. In 4 cases VASP, on the same structures, differed by up to 0.02 eV in the barrier (at most 8%) and up to 0.13 eV in the binding energy (29% of that one).", "definitions": "A minimum counts if the guest has pulled none of the sheet's atoms from its place and lies within 3.1 Å of the defect's axis, or else only where no other was found. A landing is the lowest such one that an atom dropped from that side relaxed into, which can lie within the sheet, or at which the proposed paths stopped at over 0.5 Å from the middle on that side, if the way from there has the same top. A barrier is the path's top over that landing, so it leaves out the energy to get away again afterwards. The binding energy is the free atom's and the empty sheet's, less that of the deepest minimum that counts, which needn't lie on the path. A height is over the sheet's middle plane, as that lies about the atom. The solid metal is antiferromagnetic bcc Cr.", "empty_sheet": {"cell": "N36B35", "unstrained_lattice_constant_A": 2.499, "faces_are_alike": true, "widest_straight_channel_radius_to_the_nuclei_A": 1.67, "buckling_A": 0.0, "cell_moment_muB": {"r²SCAN+rVV10": 1.0, "HSE06+rVV10": 1.0, "rev-vdW-DF2": 1.0, "RPBE": 1.0}, "highest_filled_and_lowest_empty_level_from_the_upper_vacuum_eV": {"r²SCAN+rVV10": [-6.12, -4.8], "HSE06+rVV10": [-6.67, -4.45]}, "about": "This is the lowest form that was found from starts near the plain cut. One whose atoms have hopped to other sites could be lower.", "largest_move_as_the_opening_relaxed_A": 0.23}, "free_atom_moment_muB": {"r²SCAN+rVV10": 6.0, "HSE06+rVV10": 6.0, "rev-vdW-DF2": 6.0, "RPBE": 6.0}, "outcome": "In r²SCAN+rVV10 the opening holds the atom 8.9 eV more tightly than the perfect sheet does, so getting away costs more than passing.", "energies": {"barrier_from_above_eV": {"r²SCAN+rVV10": 1.27, "HSE06+rVV10": 1.12, "rev-vdW-DF2": 1.1, "RPBE": 1.25}, "binding_energy_eV": {"r²SCAN+rVV10": 9.2, "HSE06+rVV10": 9.09, "rev-vdW-DF2": 9.46, "RPBE": 8.62}, "top_over_the_free_atom_eV": {"r²SCAN+rVV10": -7.93, "HSE06+rVV10": -7.96, "rev-vdW-DF2": -8.36, "RPBE": -7.37}, "deepest_minimum_over_the_solid_metal_eV": {"r²SCAN+rVV10": -5.45}, "top_over_the_solid_metal_eV": {"r²SCAN+rVV10": -4.18}, "deepest_minimum_over_an_adatom_on_the_perfect_sheet_eV": {"r²SCAN+rVV10": -8.92, "HSE06+rVV10": -8.89, "rev-vdW-DF2": -9.19, "RPBE": -8.74}, "top_over_an_adatom_on_the_perfect_sheet_eV": {"r²SCAN+rVV10": -7.65, "HSE06+rVV10": -7.76, "rev-vdW-DF2": -8.09, "RPBE": -7.49}}, "agreement": {"barrier_from_above": "The 4 functionals span 0.17 eV (13% of r²SCAN+rVV10's value), and agree on the sign.", "binding_energy": "The 4 functionals span 0.84 eV (9% of r²SCAN+rVV10's value), and agree on the sign.", "top_over_the_free_atom": "The 4 functionals span 0.99 eV (12% of r²SCAN+rVV10's value), and agree on the sign."}, "rates": {"about": "log₁₀ of the passages a second of an atom at the upper landing, by Arrhenius's law with an assumed, and not calculated, attempt frequency of 10¹³ per second. It leaves out getting away on the far side, and the atom's leaving by easier ways.", "at_100_C": {"r²SCAN+rVV10": -4.2, "HSE06+rVV10": -2.1, "rev-vdW-DF2": -1.9, "RPBE": -3.9, "spread_in_decades": 2.3}, "at_400_C": {"r²SCAN+rVV10": 3.5, "HSE06+rVV10": 4.6, "rev-vdW-DF2": 4.8, "RPBE": 3.6, "spread_in_decades": 1.3}}, "landing_from_above": {"height_A": 0.92, "nearest_neighbours_A": {"N": [1.82, 1.83, 1.83]}, "guest_hirshfeld_moment_muB": 2.8, "guest_bader_charge_e": 1.47, "largest_move_of_a_sheet_atom_A": 0.29, "cell_moment_muB": {"r²SCAN+rVV10": 3.0, "HSE06+rVV10": 3.0, "rev-vdW-DF2": 3.0, "RPBE": 3.0}, "highest_filled_and_lowest_empty_level_from_the_upper_vacuum_eV": {"r²SCAN+rVV10": [-5.11, -2.37], "HSE06+rVV10": [-6.01, -1.94]}}, "top_of_the_path": {"height_A": -0.01, "nearest_neighbours_A": {"N": [1.77, 1.77, 1.77]}, "guest_hirshfeld_moment_muB": 2.75, "guest_bader_charge_e": 1.47, "largest_move_of_a_sheet_atom_A": 0.33, "cell_moment_muB": {"r²SCAN+rVV10": 3.0, "HSE06+rVV10": 3.0, "rev-vdW-DF2": 3.0, "RPBE": 3.0}, "highest_filled_and_lowest_empty_level_from_the_upper_vacuum_eV": {"r²SCAN+rVV10": [-4.63, -2.72], "HSE06+rVV10": [-5.78, -2.1]}, "energy_of_bending_the_sheet_alone_eV": 0.52}, "path": {"about": "From above to below, in r²SCAN+rVV10. Energies count from the landing from above, and the images' include the smearing's entropy.", "steps": [{"minimum_eV": 0.0, "height_A": 0.92, "nearest_neighbours_A": {"N": [1.82, 1.83, 1.83]}}, {"hop": "climbed", "top_eV": 1.27, "images_height_A": [0.92, 0.76, -0.01, -0.77, -0.92], "images_eV": [0.0, 0.16, 1.27, 0.13, 0.0], "images_cell_moment_muB": [3.0, 3.0, 3.0, 3.0, 3.0]}, {"minimum_eV": 0.0, "height_A": -0.92, "nearest_neighbours_A": {"N": [1.82, 1.83, 1.83]}}], "crosses_this_far_from_the_axis_A": 0.0}, "structures": {"about": "Cartesian positions in Å, from r²SCAN+rVV10, of the guest and of 24 of the sheet's atoms about its way.", "cell": [[15.296, 0.0, 0.0], [-7.648, 13.247, 0.0], [0.0, 0.0, 14.0]], "empty": ["N 1.46 -0.86 0.00", "B -1.32 2.24 0.00", "N -0.01 1.70 0.00", "N -1.29 3.72 0.00", "B 1.28 -2.26 0.00", "N 2.58 -2.98 0.00", "B 2.58 0.01 0.00", "N 3.86 -0.75 0.00", "B 1.30 2.23 0.00", "N 2.56 1.48 0.00", "B 0.00 4.44 0.00", "N 1.28 3.71 0.00", "B 3.84 -2.22 0.00", "B 3.83 2.21 0.00", "N -3.85 -0.74 0.00", "B -3.83 -2.21 0.00", "N -2.57 -2.96 0.00", "B -2.58 0.03 0.00", "N -1.45 -0.84 0.00", "B -3.84 2.22 0.00", "N -2.57 1.49 0.00", "B 0.00 -4.44 0.00", "B -1.27 -2.25 0.00", "N 0.00 -2.97 0.00"], "landing_from_above": ["Cr 0.00 0.00 1.08", "N 1.43 -0.82 0.28", "B -1.29 2.27 0.12", "N 0.00 1.65 0.29", "N -1.29 3.72 0.00", "B 1.32 -2.25 0.11", "N 2.58 -2.98 -0.01", "B 2.61 -0.01 0.11", "N 3.87 -0.74 -0.01", "B 1.29 2.27 0.12", "N 2.56 1.48 0.10", "B 0.00 4.44 -0.02", "N 1.29 3.72 0.00", "B 3.84 -2.22 -0.03", "B 3.83 2.21 0.02", "N -3.87 -0.74 0.00", "B -3.84 -2.22 -0.02", "N -2.58 -2.98 0.00", "B -2.61 -0.01 0.12", "N -1.43 -0.82 0.29", "B -3.83 2.21 0.03", "N -2.56 1.48 0.11", "B 0.00 -4.42 0.03", "B -1.32 -2.25 0.12", "N 0.00 -2.95 0.10"], "top_of_the_path": ["Cr 0.00 0.01 -0.04", "N 1.52 -0.87 -0.23", "B -1.31 2.31 0.14", "N 0.00 1.75 0.33", "N -1.30 3.75 0.05", "B 1.34 -2.29 -0.13", "N 2.60 -3.00 -0.05", "B 2.66 -0.02 -0.07", "N 3.90 -0.75 -0.01", "B 1.31 2.31 0.13", "N 2.56 1.48 0.03", "B 0.00 4.46 0.05", "N 1.30 3.75 0.05", "B 3.86 -2.23 -0.02", "B 3.83 2.21 0.02", "N -3.90 -0.75 -0.01", "B -3.86 -2.23 -0.02", "N -2.60 -3.00 -0.05", "B -2.66 -0.02 -0.07", "N -1.52 -0.87 -0.23", "B -3.83 2.21 0.02", "N -2.56 1.48 0.03", "B 0.00 -4.43 -0.05", "B -1.34 -2.29 -0.13", "N 0.00 -2.96 -0.12"]}, "run_times": ["relaxation with r²SCAN+rVV10 in our DFT code (2 atoms): 4 s on 8 vCPUs (AMD EPYC).", "starting structures, relaxed by the learned potential PET-MAD-S 1.6 (71 atoms): 70 s on 4 vCPUs (AMD EPYC).", "r²SCAN+rVV10 relaxations in our DFT code, with searches for lower electronic states, 17 runs (71 to 72 atoms): 91 to 482 s each on 16 vCPUs (AMD EPYC, Intel Xeon).", "a search for resting places and paths, by the learned potential PET-MAD-S 1.6 (72 atoms): 114 s on 8 vCPUs (AMD EPYC).", "r²SCAN+rVV10 climbing elastic band in our DFT code, with a search for lower electronic states at its top (72 atoms): 855 s on 16 vCPUs (AMD EPYC).", "single points in our DFT code, with searches for lower electronic states, by r²SCAN+rVV10, rev-vdW-DF2, RPBE, 4 runs (1 to 72 atoms): 37 to 166 s each on 16 vCPUs (AMD EPYC).", "HSE06+rVV10 single point in our DFT code, started from r²SCAN+rVV10's, with searches for lower electronic states, 3 runs (1 to 72 atoms): 13 to 28 s each on one H100.", "single points in our DFT code, with searches for lower electronic states, by r²SCAN+rVV10 (71 atoms): 46 s on 16 vCPUs (AMD EPYC).", "HSE06+rVV10 single point in our DFT code, started from r²SCAN+rVV10's, with searches for lower electronic states (71 atoms): 20 s on one H200.", "r²SCAN+rVV10 relaxation of the solid metal in our DFT code (2 atoms): 12 s on 8 vCPUs (AMD EPYC)."]}